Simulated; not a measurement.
{"formula": "Ag", "space_group": "P6_3/mmc", "property": "phonon spectrum", "method": {"name": "harmonic phonons by finite displacements in r²SCAN", "program": "The DFT code for the forces and phonopy 4.13 for the interpolation, with our own scripts for the force constants and sums", "known_error": "In our tests on crystals that r²SCAN makes metals without moments, the entropy at 298 K was typically 2% from the measured one and at worst 13% too low (13 crystals), the highest optical frequency at Γ, without any longitudinal shift, typically 4% and at worst 14% (14), and the zone's boundary wasn't tested."}, "notes": ["The force constants are from frozen waves at 8 distinct wavevectors, on a superlattice that is at least 11 Å across.", "The electrons are smeared by 0.15 eV, which weakens any anomaly that comes from the Fermi surface.", "The sums over the modes are given whether or not the crystal survives to each temperature, and leave out anharmonicity, thermal expansion and the electrons' part.", "The k-points can move a metal's low modes far: in our tests a denser mesh raised one by half in one metal, and made a large imaginary one real in another.", "An instability that the Fermi surface causes between the calculated wavevectors could be missed, as could a weak one to a uniform strain.", "The Debye temperature is that of a Debye spectrum with the same mean frequency, and can lie far from the usual one, which rests on the sound waves.", "The dispersion's lines are in the reciprocal axes of the conventional cell, and run from Γ up to the wave that doubles the primitive cell. A point with * is interpolated, which is least sure for the lowest branches, and can make a real mode imaginary."], "structure": {"cell": {"a": 2.9, "c": 9.504}, "sites": [["Ag", "2a", 0, 0, 0], ["Ag", "2c", "1/3", "2/3", 0.25]], "relaxed_in": "r²SCAN", "starting_structure": "a calculated one from the Materials Project"}, "values": {"has_imaginary_modes": false, "highest_frequency_cm-1": 165, "optical_frequencies_at_gamma_cm-1": [48, 48, 50, 50, 69, 69, 119, 121, 164], "frequencies_at_zone_boundary_cm-1": {"A": [26, 26, 26, 26, 64, 64, 64, 64, 67, 67, 153, 153], "M": [72, 77, 91, 91, 93, 105, 108, 117, 150, 152, 164, 165], "L": [78, 78, 85, 85, 103, 103, 112, 112, 156, 156, 161, 161]}, "dispersion_cm-1": {"(ζ, 0, 0)": {"ζ = 0": [0, 0, 0, 48, 48, 50, 50, 69, 69, 119, 121, 164], "ζ = 1/8*": [26, 26, 56, 58, 59, 68, 69, 76, 86, 122, 123, 160], "ζ = 1/4": [50, 51, 72, 73, 88, 90, 90, 111, 116, 135, 137, 149], "ζ = 3/8*": [67, 70, 86, 86, 93, 98, 103, 129, 141, 142, 156, 156], "ζ = 1/2": [72, 77, 91, 91, 93, 105, 108, 117, 150, 152, 164, 165]}, "(ζ, ζ, 0)": {"ζ = 0": [0, 0, 0, 48, 48, 50, 50, 69, 69, 119, 121, 164], "ζ = 1/6*": [57, 67, 80, 83, 84, 91, 100, 121, 123, 141, 141, 144], "ζ = 1/4": [79, 84, 93, 99, 104, 106, 119, 129, 135, 144, 151, 152], "ζ = 1/3*": [84, 92, 92, 108, 119, 119, 129, 138, 138, 140, 140, 146], "ζ = 1/2": [72, 77, 91, 91, 93, 105, 108, 117, 150, 152, 164, 165]}, "(0, 0, ζ)": {"ζ = 0": [0, 0, 0, 48, 48, 50, 50, 69, 69, 119, 121, 164], "ζ = 1/8*": [7, 7, 18, 44, 44, 54, 54, 68, 68, 109, 130, 163], "ζ = 1/4*": [13, 13, 35, 38, 38, 58, 58, 68, 68, 96, 139, 161], "ζ = 3/8*": [20, 20, 33, 33, 52, 61, 61, 66, 66, 82, 147, 158], "ζ = 1/2": [26, 26, 26, 26, 64, 64, 64, 64, 67, 67, 153, 153]}}, "density_of_states": {"bin_width_cm-1": 10, "percent_of_modes": [0, 0, 1, 1, 2, 3, 6, 11, 12, 12, 10, 8, 6, 5, 13, 9, 1]}, "mean_frequency_cm-1": 106, "debye_temperature_of_the_mean_frequency_K": 203, "widest_gap_cm-1": 0, "zero_point_energy_meV_per_atom": 19.7, "vibrational_free_energy_meV_per_atom": {"50 K": 19, "100 K": 12, "200 K": -16, "298 K": -55, "600 K": -221, "1000 K": -501}, "vibrational_entropy_J_per_K_mol_atoms": {"50 K": 6.6, "100 K": 18.3, "200 K": 33.8, "298 K": 43.4, "600 K": 60.7, "1000 K": 73.4}, "isochoric_heat_capacity_J_per_K_mol_atoms": {"50 K": 12.5, "100 K": 20.4, "200 K": 23.7, "298 K": 24.4, "600 K": 24.8, "1000 K": 24.9}, "isochoric_specific_heat_at_298_K_J_per_g_K": 0.226, "mean_on_site_force_constant_N_per_m": {"Ag": 78}, "rms_displacement_along_one_axis_at_298_K_Å": {"Ag": 0.099}, "rms_displacement_along_one_axis_at_0_K_Å": {"Ag": 0.041}, "rms_displacement_by_axis_at_298_K_Å": {"Ag": {"c": 0.097, "perpendicular to c": 0.1}}}, "measured": ["Measured on Ag (phase not stated): Debye temperature 215 K (35 to 873 K, calorimetric, heat capacity Debye fit).", "Measured on Ag (Fm-3m): Debye temperature 210 K (calorimetric, from specific heat at very low temperatures).", "Measured on Ag (fcc, Fm-3m): Debye temperature 220 K.", "Measured on Ag (Fm-3m): heat capacity 25.2 J/(K·mol of atoms) (293 K, purest).", "Measured on Ag (Fm-3m): heat capacity 25.2 J/(mol K) (298 K).", "Measured on Ag (native silver, Fm-3m): standard entropy 42.55 J/(mol K), or 42.55 J/(K·mol of atoms) (298 K).", "Measured on Ag (native silver, Fm-3m): standard entropy 42.55 J/(mol K) (298 K).", "Measured on Ag (Fm-3m): standard entropy 42.6 J/(mol K) (298.15 K, evaluated compilation)."], "ground_state": {"method": "r²SCAN", "program": "dft", "energy_above_hull_meV_per_atom": 0, "magnetic_order": "none"}, "notes_on_the_results": {"notes": ["The zone's boundary is listed only where a wave doubles the cell. The softest mode there moves the atoms mostly perpendicular to c.", "The spectrum has no gap wider than 6 cm⁻¹."]}, "run_times": {"this_property": ["r²SCAN single point (4 atoms, 2,400 k-points): 13 s on 4 vCPUs (AMD EPYC).", "r²SCAN single point, 18 runs: from 22 s (4 atoms, 2,400 k-points) to 2.2 min (16 atoms, 600 k-points) on 16 vCPUs (AMD EPYC), summing to 21 min.", "phonopy, phonon spectrum and thermal properties from given force constants (4 atoms): 2 s on 4 vCPUs (Intel Xeon).", "phonopy, phonon density of states from given force constants (4 atoms): 1 s on 4 vCPUs (AMD EPYC).", "phonopy, phonon dispersion from given force constants (4 atoms): 2 s on 4 vCPUs (AMD EPYC).", "Together these used 5.6 vCPU-hours."]}}